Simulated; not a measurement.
{"formula": "MgBeSn2As4", "space_group": "I-4", "property": "point defect", "of": {"defect": "Al on Mg's site"}, "method": {"name": "r²SCAN+rVV10 supercell at one k-point, searched from several starting structures in PBEsol, corrected for its size, and set against HSE06's band edges", "program": "VASP 6.6.1, with our DFT code for the band edges and the permittivity, and pydefect 0.10.1 for the correction"}, "notes": ["Charges from +1 to −1 were calculated, in a supercell of 48 atoms whose images lie 10.9 Å apart. There, at one mean-value k-point, away from Γ, VASP relaxed eight defect structures with PBEsol, and then, with r²SCAN+rVV10, the best at each charge that the defect held. A relaxation stops, often at its first step in the second functional, once it is predicted to gain under 4 meV more in the first or 8 meV in the second, and that gain is counted. One that runs out of steps may have up to 50 meV left. The size correction (after Kumagai and Oba) uses a static permittivity of 13.0 to 13.3 by axis.", "Only the nearest neighbours are listed, so longer bonds may be left out.", "The remaining notes are on the crystal's structure and ground state.", "With spin–orbit coupling a gap in r²SCAN+rVV10 is usually too narrow, so it needn't be nearer the real one than the gap without."], "caution": "Some of these results are doubtful; see the notes after them.", "values": {"host_band_gap_eV": 1.27, "stable_charges": [1, 0], "transition_levels": [{"charges": "+1/0", "above_valence_band_eV": 1.26, "below_conduction_band_eV": 0.01, "kind": "shallow donor"}], "formation_energy_with_fermi_level_at_valence_band_top_eV": {"+1": -0.63, "0": 0.63}, "formation_energy_with_fermi_level_in_mid_gap_eV": 0.01, "growth_for_these_energies": {"favours_the_defect": "most", "chemical_potentials_from_elements_at_0_K_eV": {"Al": -1.04, "Mg": -1.25}, "in_equilibrium_with": ["the phases into which the crystal would decompose, in its place", "solid MgSnAs₂ from the Materials Project", "solid AlAs from the Materials Project", "solid SnAs from the Materials Project"]}}, "structure": {"cell": {"a": 5.787, "c": 11.729}, "sites": [["Mg", "2a", 0, 0, 0], ["Be", "2c", 0, 0.5, 0.25], ["Sn", "2b", 0, 0, 0.5], ["Sn", "2d", 0, 0.5, 0.75], ["As", "8g", 0.2217, 0.273, 0.1341]], "relaxed_in": "r²SCAN+rVV10", "starting_structure": "a calculated one from the Open Quantum Materials Database"}, "ground_state": {"method": "r²SCAN+rVV10", "program": "our DFT code", "energy_above_hull_meV_per_atom": 23, "magnetic_order": "none"}, "notes_on_the_results": {"notes": ["Aligned by the mean electrostatic potential, HSE06's valence-band top lies 0.18 eV below r²SCAN+rVV10's, and its conduction-band bottom 0.17 eV above r²SCAN+rVV10's, whose gap is 0.91 eV with the supercell's settings. These values leave out spin–orbit coupling, which narrows the ground state's gap by 0.10 eV. Unless it is said below, a deep level stays put while those edges move, so its depth changes by that edge's shift.", "The level (+1/0) is shallow: no deeper state of its electron was found by a search that began in PBEsol, and a hydrogen-like model with a calculated band mass of 0.13 free-electron masses binds it by roughly 0.01 eV.", "At a charge of +1, it has 4 As at 2.48 Å, where Mg had 4 As at 2.57 Å.", "These energies put the crystal 23 meV per atom above its competing phases of other formulas, which is within the functional's error, so it is taken as level with them, which narrows the chemical potentials' range or fixes them.", "At a charge of −1 the extra electrons spread widely from each of the search's usual starting structures that settled in PBEsol, whose conduction band lies too low. So three distorted starting structures were relaxed again at a k-point where that band lies 0.16 eV higher. None gave a settled structure with those electrons localised in the gap. A DX centre isn't ruled out.", "With the Fermi level at the valence-band top, the formation energy is 2.39 eV at a charge of −1. By these runs that charge is never stable, and in a larger cell the defect may not keep it.", "With the Fermi level less than 0.63 eV above the valence-band top its energy is below zero, so it would form until it had pushed the Fermi level back.", "The remaining notes are on the crystal's structure and ground state.", "At its size, the gap in r²SCAN+rVV10 is typically 20 to 40% too narrow, by our tests, and can be under half the real one."], "on_the_method": {"known_error": "Twenty donors' levels were 0.15 eV from measured ones on average, but the seven deeper than 0.1 eV were 0.4 off and the worst 1.4; formation energies were 0.5 eV off for Schottky and Frenkel pairs, nearly all in halides, and a like calculation of neutral oxygen vacancies was 0.8 eV off."}}, "run_times": {"this_property": ["Our DFT code, r²SCAN single point, 2 runs (8 atoms): 7 s (200 k-points) and 8 s (4×4×4 k-mesh) on 4 vCPUs.", "Our DFT code, r²SCAN single point with band energies, 2 runs (8 atoms, 128 k-points): 10 s (bands at 8 k-points) and 16 s (bands at 97 k-points) on 4 vCPUs.", "Our DFT code, HSE06 single point with band energies (8 atoms, 75 k-points, bands at 2 k-points): 49 s on 16 vCPUs (AMD EPYC).", "Our DFT code, r²SCAN single point with band energies (8 atoms, 5×5×5 k-mesh, bands at 4 k-points): 8 s on 4 vCPUs (Intel Xeon 6975P-C).", "Our DFT code, r²SCAN DFPT Γ-point phonons, permittivity and Born charges with their ground state (8 atoms, 128 k-points, 9×9×9 k-mesh for the density and further k-points of its own for the field's response): 9.2 min on 4 vCPUs (Intel Xeon Platinum 8259CL).", "pydefect, finite-size charge corrections, 8 runs: 2 to 3 s each on 4 vCPUs (AMD EPYC), summing to 17 s.", "Its runs, timed or not, include those on the perfect crystal, and any on an element, but not those behind its hull of competing phases."]}}